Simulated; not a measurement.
{"formula": "Ba2PdPt3In4", "space_group": "P-4m2", "property": "electric field gradients and quadrupole couplings", "method": {"name": "r²SCAN", "program": "our DFT code", "known_error": "These runs use's own PAW data, which differ from the ground state's."}, "notes": ["The gradients are for atoms at rest. Vzz is the tensor's principal value of largest size. A coupling is the size of eQVzz/h, for the isotope's tabulated quadrupole moment Q (Stone, IAEA, INDC(NDS)-0833, 2021). A site's number counts its element's sites in the structure's order.", "Spin–orbit coupling is left out, which can move the gradients at and beside Pt and In. In our tests it moved some heavy elements' by next to nothing, and Bi's in Bi₂Se₃ by over half."], "caution": "Some of these results are doubtful; see the notes after them.", "values": {"sites": {"Ba": {"Vzz_1e21_V_per_m2": -1.19, "asymmetry": 0.65, "isotope": "137Ba", "quadrupole_coupling_size_MHz": 6.77, "highest_NQR_line_MHz": 3.61}, "Pd": {"Vzz_1e21_V_per_m2": 8.96, "asymmetry": 0.0, "isotope": "105Pd", "quadrupole_coupling_size_MHz": 143, "highest_NQR_line_MHz": 42.9}, "Pt1": {"Vzz_1e21_V_per_m2": 19.7, "asymmetry": 0.0, "Vzz_axis": "along c"}, "Pt2": {"Vzz_1e21_V_per_m2": -8.28, "asymmetry": 0.09, "Vzz_axis": "along c (towards a neighbouring In)"}, "In1": {"Vzz_1e21_V_per_m2": 3.0, "asymmetry": 0.0, "isotope": "115In", "quadrupole_coupling_size_MHz": 56.0, "highest_NQR_line_MHz": 9.34}, "In2": {"Vzz_1e21_V_per_m2": 3.68, "asymmetry": 0.0, "isotope": "115In", "quadrupole_coupling_size_MHz": 68.6, "highest_NQR_line_MHz": 11.4}, "In3": {"Vzz_1e21_V_per_m2": -6.06, "asymmetry": 0.85, "isotope": "115In", "quadrupole_coupling_size_MHz": 113, "highest_NQR_line_MHz": 17.7}}}, "structure": {"cell": {"a": 4.808, "c": 10.624}, "sites": [["Ba", "2g", 0, 0.5, 0.2381], ["Pd", "1a", 0, 0, 0], ["Pt", "1b", 0.5, 0.5, 0], ["Pt", "2g", 0, 0.5, 0.6268], ["In", "1c", 0.5, 0.5, 0.5], ["In", "1d", 0, 0, 0.5], ["In", "2g", 0, 0.5, 0.8822]], "relaxed_in": "r²SCAN", "starting_structure": "a calculated one from the Alexandria database"}, "ground_state": {"method": "r²SCAN", "program": "our DFT code", "energy_above_hull_meV_per_atom": 0, "magnetic_order": "none"}, "notes_on_the_results": {"notes": ["By Löwdin's projections in our DFT code, Pt1's d orbitals hold 9.15 electrons, and dxy + dx²−y² − (dxz + dyz)/2 − dz² is −0.08, with z along the axis of Vzz; Pt2's d orbitals hold 9.14 electrons, and dxy + dx²−y² − (dxz + dyz)/2 − dz² is −0.01, with z along the axis of Vzz. These counts move charge from anions to cations, so they compare only between sites with like neighbours, and to about 0.03 electron. A positive imbalance makes Vzz more positive, but uneven p orbitals, which aren't counted, often outweigh it.", "The gradient at Pd, Pt1 and Pt2 is what is left of large parts that cancel. In our repeats of gradients over 0.3 × 10²¹ V/m² that passed our other checks, our DFT code's and VASP's sizes differed by over a quarter at 3 of 36 sites of Pd.", "At Ba, Pd, In1, In2 and In3, a coarser mesh of k-points may change the gradient by up to a quarter, or by 0.04 × 10²¹ V/m² where it is small.", "We haven't compared a gradient at Pt1 and Pt2 with measurement, so the known error doesn't cover it.", "Where the asymmetry is near 1, Vzz's sign and axis say little."]}, "run_times": {"this_property": ["Our DFT code, r²SCAN single point with electric field gradients (10 atoms, 1,620 k-points): 3.0 min on 4 vCPUs (Intel Xeon).", "Our DFT code, r²SCAN single point with electric field gradients on a coarser k-mesh as a check (10 atoms, 768 k-points): 54 s on 4 vCPUs (Intel Xeon).", "Our DFT code, r²SCAN single point (10 atoms, 384 k-points): 40 s on 4 vCPUs (AMD EPYC).", "Together these used 18 vCPU-minutes."]}}